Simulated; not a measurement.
{"formula": "Ti3MnFe2", "space_group": "P4/mmm", "property": "surface energy and work function", "of": {"face": "(1 0 0)", "terminations": ["3 Ti, with MnFe2 at 1.47 Å beneath it as cut", "MnFe2, with 3 Ti at 1.48 Å beneath it as cut"]}, "method": {"name": "r²SCAN on a slab", "program": "dft"}, "notes": ["The slab's two sides differ, so its energy and stress are their means, and any pair of numbers is in the order of the terminations.", "The slab is bare and stoichiometric. A learned potential (PET-OMat) chose its cut and starting positions, from which r²SCAN relaxed it, with its middle held.", "The remaining notes are on the crystal's structure and ground state.", "r²SCAN puts the magnetic metals Cr, Fe and Co too low in energy beside many of their compounds, so one that has been made can seem unstable, most of all where that element is among its competing phases.", "r²SCAN can give a metal moments that are too large, or that the real one lacks, and can choose the wrong order."], "caution": "Some of these results are doubtful; see the notes after them.", "structure": {"cell": {"a": 2.95, "c": 8.902}, "sites": [["Ti", "1a", 0, 0, 0], ["Ti", "2g", 0, 0, 0.3309], ["Mn", "1d", 0.5, 0.5, 0.5], ["Fe", "2h", 0.5, 0.5, 0.1638]], "relaxed_in": "r²SCAN", "starting_structure": "a calculated one from the Alexandria database", "slab": {"atoms": 24, "thickness_A": 11.8, "surface_cell": {"a": 2.95, "b": 8.9, "gamma": 90.0}}}, "values": {"mean_surface_energy_J_per_m2": null, "work_function_eV": null}, "ground_state": {"method": "r²SCAN", "program": "dft", "energy_above_hull_meV_per_atom": 10, "magnetic_order": "ferromagnetic"}, "notes_on_the_results": {"notes": ["The slab, or the cell that it's set against, may not have kept the crystal's state of spins and orbitals. So its figures are unreliable, and none is given as a value.", "The cut breaks 30.5 Ti–Fe (2.55 to 2.56 Å), 15.2 Ti–Mn (2.57 Å), 11.4 Ti–Ti (2.95 Å), 7.6 Fe–Fe (2.95 Å) and 3.8 Mn–Mn (2.95 Å) bonds per nm², for the two new faces together."], "on_the_method": {"known_error": "None applies, since it gives no value."}}, "run_times": {"this_property": ["The learned potential PET-OMat, first guess at the structure, which DFT may not use (6 atoms): 10 s on 4 vCPUs (AMD EPYC).", "The learned potential PET-OMat, screening and relaxations of candidate slabs, 4 runs (at most 96 atoms): from 20 s (1 face) to 2.3 min (14 faces) on 16 vCPUs, summing to 3.7 min.", "r²SCAN relaxation in a fixed cell, 4 runs (spin-polarised, cell with vacuum): from 49 s (12 atoms, 169 k-points, 5 steps) to 2.6 min (48 atoms, 39 k-points, 8 steps) on 16 vCPUs, summing to 6.4 min.", "r²SCAN single point, 8 runs (spin-polarised): from 16 s (6 atoms, 2,888 k-points) to 2.9 min (48 atoms, 76 k-points, cell with vacuum) on 16 vCPUs, summing to 12 min.", "Together these used 5.9 vCPU-hours.", "These runs were for 4 cuts of its faces together."]}}